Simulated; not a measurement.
{"formula": "Nb2VRu5B2", "space_group": "P4/mbm", "property": "plasma frequency and Fermi velocity", "method": {"name": "r²SCAN", "program": "The DFT code and BoltzTraP2 26.3.1", "known_error": "In our tests on 28 metals, its plasma frequencies missed the measured ones by 13% in the median and were mostly too high, most of all in the magnets Fe and FeSn, at 1.7 and 2.6 times the measured."}, "notes": ["BoltzTraP2 interpolated the bands from 96 irreducible k-points. The sums over the Fermi surface are at 300 K, without spin–orbit coupling. The plasma frequency is Drude's, unscreened. All electrons are taken to have one mean free path λ, which isn't calculated. Correlations that make electrons heavier are left out."], "structure": {"cell": {"a": 9.284, "c": 2.953}, "sites": [["Nb", "4g", 0.1767, 0.6767, 0], ["V", "2a", 0, 0, 0], ["Ru", "2c", 0, 0.5, 0.5], ["Ru", "8j", 0.0698, 0.2133, 0.5], ["B", "4g", 0.3766, 0.8766, 0]], "relaxed_in": "r²SCAN", "starting_structure": "a calculated one from the Alexandria database"}, "values": {"plasma_frequency_eV": 2.84, "rms_fermi_velocity_1e5_m_per_s": 4.26, "resistivity_times_mean_free_path_1e-16_ohm_m2": 28.8, "lowest_plasma_frequency_eV": 1.39, "highest_plasma_frequency_eV": 4.51, "resistivity_times_mean_free_path_along_best_axis_1e-16_ohm_m2": 12.7, "resistivity_times_mean_free_path_along_worst_axis_1e-16_ohm_m2": 79.4}, "ground_state": {"method": "r²SCAN", "program": "dft", "energy_above_hull_meV_per_atom": 0, "magnetic_order": "none"}, "notes_on_the_results": {"notes": ["The plasma frequency is 1.39 eV in the ab plane and 4.51 along c, with a root mean square of 2.84. On their own k-mesh, these sums have 0.22 states per eV and atom at the Fermi level.", "The resistivity times λ is 79.4 × 10⁻¹⁶ Ω m² in the ab plane and 12.7 along c, with a harmonic mean of 28.8."]}, "run_times": {"this_property": ["r²SCAN single point with band energies, 3 runs (20 atoms, 162 k-points): from 16 s (bands at 96 k-points) to 36 s (bands at 320 k-points) on 16 vCPUs, summing to 70 s.", "BoltzTraP2, band interpolation and Boltzmann transport, 2 runs (20 atoms, 13 bands): 3 s (45 irreducible k-points) and 3 s (96 irreducible k-points) on 4 vCPUs (Intel Xeon).", "Together these used 19 vCPU-minutes."]}}